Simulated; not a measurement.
{"formula": "ZnGa5Al", "space_group": "P4/mmm", "property": "plasma frequency and Fermi velocity", "method": {"name": "r²SCAN", "program": "The DFT code and BoltzTraP2 26.3.1", "known_error": "In our tests on 28 metals, its plasma frequencies missed the measured ones by 13% in the median and were mostly too high, most of all in the magnets Fe and FeSn, at 1.7 and 2.6 times the measured."}, "notes": ["BoltzTraP2 interpolated the bands from 1014 irreducible k-points. The sums over the Fermi surface are at 300 K, without spin–orbit coupling. The plasma frequency is Drude's, unscreened. All electrons are taken to have one mean free path λ, which isn't calculated. Correlations that make electrons heavier are left out."], "structure": {"cell": {"a": 3.965, "c": 7.849}, "sites": [["Zn", "1a", 0, 0, 0], ["Ga", "1d", 0.5, 0.5, 0.5], ["Ga", "4i", 0, 0.5, 0.2284], ["Al", "1b", 0, 0, 0.5]], "relaxed_in": "r²SCAN", "starting_structure": "a calculated one from the Alexandria database"}, "values": {"plasma_frequency_eV": 9.09, "rms_fermi_velocity_1e5_m_per_s": 12.7, "resistivity_times_mean_free_path_1e-16_ohm_m2": 7.89, "lowest_plasma_frequency_eV": 7.85, "highest_plasma_frequency_eV": 9.65, "resistivity_times_mean_free_path_along_best_axis_1e-16_ohm_m2": 7.1, "resistivity_times_mean_free_path_along_worst_axis_1e-16_ohm_m2": 10.2}, "ground_state": {"method": "r²SCAN", "program": "dft", "energy_above_hull_meV_per_atom": 118, "magnetic_order": "none"}, "notes_on_the_results": {"notes": ["The plasma frequency is 9.65 eV in the ab plane and 7.85 along c, with a root mean square of 9.09. On their own k-mesh, these sums have 0.35 states per eV and atom at the Fermi level.", "The resistivity times λ is 7.10 × 10⁻¹⁶ Ω m² in the ab plane and 10.2 along c, with a harmonic mean of 7.89."]}, "run_times": {"this_property": ["r²SCAN single point with band energies, 2 runs (7 atoms, 384 k-points): 11 s (bands at 168 k-points) and 13 s (bands at 72 k-points) on 4 vCPUs (AMD EPYC).", "r²SCAN single point with band energies, 5 runs (7 atoms, 384 k-points): from 7 s (bands at 400 k-points) to 9 s (bands at 1,014 k-points) on 16 vCPUs (AMD EPYC), summing to 41 s.", "BoltzTraP2, band interpolation and Boltzmann transport, 4 runs (7 atoms, 9 bands): from 13 s (72 irreducible k-points) to 20 s (1,014 irreducible k-points) on 4 vCPUs (AMD EPYC), summing to 63 s.", "Together these used 17 vCPU-minutes."]}}